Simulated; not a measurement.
{"formula": "CsSbS6", "space_group": "P2_1/c", "property": "large polarons", "method": {"name": "r²SCAN+rVV10, by Fröhlich's model and Feynman's solution of it, from the band masses, the Born charges and the vibrations at Γ, with the response to a field in r²SCAN", "program": "dft", "known_error": "In our tests on six simple semiconductors and halides, the electrons' coupling lay within 20% of the value that follows from measurements in five (listed by Devreese, arXiv:cond-mat/0004497) and was half of it in CuCl (whose measured phonon we took from memory), and holes, edges of d or f bands and compounds of Pb, Bi or Po weren't tested."}, "notes": ["Spin–orbit coupling is left out. Where an edge is made of the levels of Sb, other than s levels, it can change that carrier's mass severalfold, and the other values change with the mass.", "Masses are in electron masses, at the polar phonons' energy from each band edge, and α is the Fröhlich coupling. The model leaves out short-range forces, which can trap a carrier whatever its α.", "Here k is in the reciprocal vectors of the cell that is given.", "The remaining notes are on the crystal's structure and ground state.", "The gap in r²SCAN+rVV10 is typically 20 to 30% too narrow, by our tests."], "caution": "Some of these results are doubtful; see the notes after them.", "values": {"electron_frohlich_coupling": null, "electron_polaron_binding_meV": null, "electron_polaron_mass_m_e": null, "hole_frohlich_coupling": null, "hole_polaron_binding_meV": null, "hole_polaron_mass_m_e": null, "mean_longitudinal_polar_phonon_meV": null}, "structure": {"cell": {"a": 5.891, "b": 14.326, "c": 11.452, "beta": 109.07}, "sites": [["Cs", "4e", 0.2333, 0.0899, 0.3132], ["Sb", "4e", 0.4144, 0.0964, 0.8847], ["S", "4e", 0.0832, 0.1906, 0.572], ["S", "4e", 0.16, 0.615, 0.6191], ["S", "4e", 0.2268, 0.7269, 0.7381], ["S", "4e", 0.2576, 0.681, 0.9145], ["S", "4e", 0.2465, 0.0654, 0.6348], ["S", "4e", 0.3796, 0.5706, 0.3756]], "relaxed_in": "r²SCAN+rVV10", "starting_structure": "a calculated one from the Materials Project"}, "ground_state": {"method": "r²SCAN+rVV10", "program": "dft", "energy_above_hull_meV_per_atom": 0, "magnetic_order": "none"}, "notes_on_the_results": {"notes": ["A polar vibration is so soft that the coupling depends on small errors in the forces. The lowest polar one lies at 19 cm⁻¹, and its kinetic energy is 38% S, 38% Cs and 24% Sb. Adding (2.5 meV)² to the square of each vibration's energy changes the coupling by more than our limit of 8%.", "ε∞ is 5.15 and ε₀ is 8.46, and 1/ε∞ − 1/ε₀, as a mean over directions, is 0.0757. The longitudinal polar modes that screen most lie between 6 and 36 meV. One mean stands for them only roughly. Of all this, only ε∞ counts as a value.", "Electrons, at a point near k = (0.5, 0.03, −0.43): the conductivity mass is 0.42, and α uses ⟨√m⟩² = 0.75, over 2 bands. Summed over the polar modes, α is 2.13, and with a mean phonon of 17 meV the length √(ħ/2mω) is 17.3 Å. The polaron is bound by 37.1 meV, and its mass is 0.85. With the band's anisotropy, the coupling is taken to add to the polaron's mass as α = 3.26 would in a round band. The bands' mixing, which is left out, would make the polaron heavier. By direction and band, the masses run from about 0.16 to 4.6 or more, so one mass stands for them only roughly. None of these numbers for the electrons counts as a value, since they rest on that soft vibration.", "Holes, at the zone-boundary point k = (0.5, 0, 0): the conductivity mass is 1.9, and α uses ⟨√m⟩² = 2.1. Summed over the polar modes, α is 3.27, and with a mean phonon of 17 meV the length √(ħ/2mω) is 10.3 Å. The polaron is bound by 58.5 meV, and its mass is 4.4. With the band's anisotropy, the coupling is taken to add to the polaron's mass as α = 3.73 would in a round band. By direction and band, the masses run from about 1.1 to 4.5 or more, so one mass stands for them only roughly. None of these numbers for the holes counts as a value, since they rest on that soft vibration.", "The lowest vibration at Γ, at 19 cm⁻¹, is too near zero to tell whether the crystal would distort."]}, "run_times": {"this_property": ["r²SCAN+rVV10 finite-difference Γ-point phonons with their ground state (32 atoms, 16 k-points): 8.5 min on 16 vCPUs (Intel Xeon).", "r²SCAN DFPT permittivity and Born charges with their ground state (32 atoms, 16 k-points, further k-points of its own for the field's response): 3.0 min on 16 vCPUs (Intel Xeon).", "r²SCAN+rVV10 single point with band energies, 3 runs (32 atoms, 12 k-points): from 11 s (bands at 1 k-point) to 7.6 min (bands at 393 k-points) on 16 vCPUs (Intel Xeon), summing to 9.0 min.", "Together these used 5.4 vCPU-hours."]}}